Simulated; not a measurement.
{"material": "amorphous SiO₂/largely crystalline HfO₂ with an oxide layer of 50% Rb and 50% Ta", "family": "dipole layers between amorphous silica and largely crystalline hafnia", "design": {"dopant": "Rb", "codopant": "Ta", "share": 50}, "added_cations_1e14_per_cm2": {"Rb": 3.63, "Ta": 3.63}, "method": "Learned potentials made this structure. NEP89 quenched the two films, and PET-MAD relaxed them, and then, with every mass set to 25 u, melted the middle of the stack at 5000 K, held it at 3200 K for 4.5 ps, cooled it to 1400 K in 9 ps and then to 100 K, and relaxed it. r²SCAN at 500 eV (PAW, Γ point, dipole correction) then relaxed it for up to 12 steps, towards 0.12 eV/Å. Atoms tagged 0 stayed where the potentials put them, and those tagged 2 moved as one body. The undoped stacks' and crystalline oxides' values were calculated beforehand in the DFT code, with the same PAW files. A threshold shift is the vacuum step of a blank, which is the same stack with a layer of HfO₂, less this stack's.", "check_against_measurements": "This method missed its check: for six elements, differences between mean shifts were 0.32 V off, where 0.25 was allowed and predicting no change gives 0.44. That supports a large change's direction, and not its size. The other quantities are unchecked. No measured shift was compared for Rb.", "limits": "There is no silicon channel, gate metal or fixed charge, and the layer was put at the interface by hand. The potentials have no explicit long-range electrostatics. PET-MAD's energies favour large dipoles more than r²SCAN's do, so it probably exaggerates differences between layers. The slab's free faces can set its gap. The melt's height is fixed by an assumed volume for each oxide, which the added thickness mostly repeats.", "note": "This is one small glass. Its step scatters from glass to glass by 0.6 to 1.2 V, depending on the layer, so only the mean of many is a prediction. A state's shares are as the DFT code divides it among the atoms, and another division would give other shares.", "zero_of_the_shifts": "The blank only adds HfO₂ to HfO₂, which should shift nothing, yet its vacuum step lies 0.26 ± 0.05 V from that of the stack with no layer, for an unknown cause. So the zero of these shifts is unsure by about that much, and those from the blank were mostly more negative than the measured ones.", "threshold_shift_of_all_cells_V": {"mean": -1.18, "standard_error": 0.084, "cells": 128, "mean_from_the_stack_with_no_layer": -0.916}, "r2SCAN": {"vacuum_step_hafnia_less_silica_eV": -0.798, "slab_gap_eV": 4.47, "highest_filled_state_shares": {"O": 0.95, "Si": 0.0, "Hf": 0.05, "Ta": 0.0, "Rb": 0.0}, "lowest_empty_state_shares": {"O": 0.38, "Si": 0.02, "Hf": 0.11, "Ta": 0.47, "Rb": 0.01}, "threshold_shift_V": -0.892, "largest_force_left_eV_per_angstrom": 0.074, "dopants": {"Rb": {"effective_coordination_number": 6.01, "oxygen_bond_angstrom": 2.971, "share_of_its_oxygens_on_Si": 0.54, "share_of_its_oxygens_on_Hf": 0.46}, "Ta": {"effective_coordination_number": 4.54, "oxygen_bond_angstrom": 1.907, "share_of_its_oxygens_on_Si": 0.32, "share_of_its_oxygens_on_Hf": 0.58}}, "Si_O_Si_bridges": 45, "oxygens_on_one_Si": 7, "O_O_bonds": 0}, "structure_from_the_learned_potentials": {"cell_angstrom": [10.5, 10.5, 30.0], "elements": "O O O O O O O O O Si O O Si Si O Si Si Si O O O O O O O Si O O O O O Si O O O O O O O O O O Si Si Si O Si O O O Si O O O Si Si O O Si Si Si O Si O Si Si O O Si O Si Si O Hf O O O O O O O Hf Hf O O O Hf Hf O Hf O O O Hf Hf O Hf O O O Hf O O O O O O Hf O O O O Hf O O Hf O Hf Hf O O O O Hf O Hf O O O O O Hf O Hf Hf O Hf Hf O Hf O Hf O O Ta O O O Rb O O Rb O O O Rb O O Ta Ta Ta O Rb O", "tags": "10010001001010111010110111011000110111100011001000000010111011111011000022212112122111212112221111111212121121222111112212211211122222122122212211111111111111111111", "positions_angstrom": [[1.807, 1.608, 10.579], [7.977, 2.748, 7.083], [0.426, 9.484, 7.665], [1.703, 8.237, 11.955], [2.584, 2.646, 5.955], [4.185, 0.449, 6.416], [9.515, 9.741, 5.478], [9.869, 4.293, 14.426], [2.039, 4.202, 7.982], [7.746, 1.691, 8.278], [9.754, 9.368, 12.289], [6.371, 1.012, 7.822], [2.549, 0.53, 9.582], [0.568, 9.525, 6.039], [3.235, 8.546, 15.74], [5.314, 5.145, 9.873], [9.656, 2.872, 13.551], [9.56, 9.828, 8.453], [6.582, 9.629, 10.491], [1.297, 8.131, 5.541], [8.413, 6.083, 10.426], [4.124, 0.408, 10.021], [8.597, 4.931, 5.841], [7.742, 8.065, 11.971], [7.583, 2.184, 9.863], [1.873, 1.744, 12.199], [0.085, 3.268, 6.453], [5.842, 6.441, 10.708], [4.946, 4.236, 13.499], [8.351, 9.051, 7.698], [9.152, 0.88, 8.283], [5.559, 10.349, 7.074], [3.334, 2.408, 12.573], [9.12, 1.838, 14.693], [2.138, 6.81, 7.717], [1.936, 9.502, 9.738], [9.276, 9.39, 9.966], [6.06, 2.232, 12.135], [8.62, 2.981, 12.289], [9.245, 4.48, 8.425], [2.243, 1.184, 8.108], [7.773, 6.522, 7.792], [7.249, 6.63, 11.484], [2.46, 8.128, 10.502], [9.147, 3.828, 6.917], [1.614, 5.299, 5.659], [4.755, 3.205, 12.258], [8.038, 7.598, 5.456], [1.598, 0.23, 5.706], [6.657, 4.666, 9.052], [1.607, 3.85, 6.463], [4.051, 5.562, 8.975], [10.165, 6.702, 6.821], [6.602, 9.758, 5.935], [7.55, 1.971, 11.487], [1.216, 6.734, 6.382], [1.672, 0.236, 12.731], [4.886, 0.426, 18.903], [5.097, 9.536, 9.914], [2.69, 1.112, 6.538], [9.332, 5.27, 15.711], [2.004, 6.529, 10.097], [8.286, 9.499, 11.297], [4.071, 8.361, 10.526], [0.765, 9.37, 12.714], [8.066, 5.465, 8.973], [4.694, 4.008, 10.855], [8.031, 0.507, 11.918], [8.619, 6.443, 6.42], [5.19, 9.317, 8.306], [2.451, 5.576, 8.73], [8.099, 9.102, 6.086], [5.627, 3.876, 22.727], [4.157, 7.377, 24.114], [2.861, 2.13, 24.489], [0.634, 9.361, 17.161], [5.304, 9.126, 24.54], [7.172, 5.642, 12.754], [7.065, 3.972, 19.039], [8.156, 3.878, 22.537], [9.962, 7.486, 18.783], [6.743, 5.626, 23.018], [1.493, 2.13, 23.014], [1.972, 0.44, 18.944], [7.128, 5.644, 20.977], [5.304, 6.025, 15.676], [1.494, 9.128, 23.012], [3.178, 7.329, 20.46], [0.055, 2.126, 24.541], [3.317, 0.392, 20.41], [9.586, 5.413, 20.022], [2.862, 9.131, 24.487], [2.86, 5.633, 24.488], [4.157, 0.376, 24.117], [8.431, 3.91, 20.494], [7.37, 10.197, 18.729], [2.996, 3.916, 20.348], [1.995, 7.622, 18.846], [4.542, 3.946, 18.817], [1.475, 3.873, 18.806], [0.901, 5.935, 18.381], [2.907, 7.378, 22.53], [6.991, 9.127, 20.904], [5.302, 5.626, 24.54], [9.906, 0.271, 19.057], [8.111, 5.629, 24.493], [6.996, 1.966, 20.755], [5.767, 2.274, 19.144], [0.377, 3.879, 22.728], [8.096, 6.129, 15.126], [0.378, 7.379, 22.727], [0.055, 9.128, 24.54], [9.408, 7.378, 24.12], [0.051, 5.968, 16.462], [4.258, 2.211, 20.586], [4.061, 7.115, 16.826], [7.046, 7.305, 19.01], [0.58, 9.15, 19.262], [4.156, 3.876, 24.118], [8.157, 0.378, 22.535], [1.857, 9.137, 20.912], [8.113, 2.13, 24.494], [8.158, 7.377, 22.535], [0.579, 1.963, 19.084], [1.815, 5.692, 20.716], [6.744, 2.128, 23.02], [4.351, 5.565, 20.831], [1.76, 2.19, 20.862], [9.577, 9.014, 20.758], [2.907, 0.379, 22.531], [5.629, 0.378, 22.728], [9.41, 0.377, 24.118], [0.378, 0.378, 22.724], [1.492, 5.63, 23.014], [5.789, 5.558, 19.448], [5.304, 2.127, 24.544], [6.745, 9.128, 23.017], [8.402, 0.208, 20.406], [5.631, 7.377, 22.726], [9.407, 3.878, 24.121], [8.113, 9.131, 24.492], [8.575, 7.267, 20.344], [2.904, 3.878, 22.533], [0.054, 5.628, 24.542], [1.726, 9.646, 15.736], [7.057, 3.525, 15.063], [2.335, 0.832, 15.621], [9.551, 2.292, 20.368], [8.515, 8.588, 16.467], [4.546, 7.06, 18.812], [0.721, 8.947, 14.287], [2.192, 3.58, 15.68], [2.593, 5.865, 17.17], [5.481, 8.74, 17.224], [6.951, 1.881, 17.312], [5.153, 0.467, 15.446], [10.013, 2.185, 17.307], [8.66, 4.352, 16.884], [8.42, 2.55, 16.417], [5.868, 9.094, 19.029], [6.437, 5.12, 14.458], [0.668, 2.639, 12.898], [0.028, 6.043, 12.226], [4.368, 9.058, 20.405]]}, "structure_after_r2SCAN": {"cell_angstrom": [10.5, 10.5, 30.0], "elements": "O O O O O O O O O Si O O Si Si O Si Si Si O O O O O O O Si O O O O O Si O O O O O O O O O O Si Si Si O Si O O O Si O O O Si Si O O Si Si Si O Si O Si Si O O Si O Si Si O Hf O O O O O O O Hf Hf O O O Hf Hf O Hf O O O Hf Hf O Hf O O O Hf O O O O O O Hf O O O O Hf O O Hf O Hf Hf O O O O Hf O Hf O O O O O Hf O Hf Hf O Hf Hf O Hf O Hf O O Ta O O O Rb O O Rb O O O Rb O O Ta Ta Ta O Rb O", "tags": "10010001001010111010110111011000110111100011001000000010111011111011000022212112122111212112221111111212121121222111112212211211122222122122212211111111111111111111", "positions_angstrom": [[1.833, 1.474, 10.542], [7.977, 2.748, 7.083], [0.426, 9.484, 7.665], [1.765, 8.148, 11.905], [2.584, 2.646, 5.955], [4.185, 0.449, 6.416], [9.515, 9.741, 5.478], [10.103, 3.999, 14.352], [2.039, 4.202, 7.982], [7.746, 1.691, 8.278], [9.838, 9.251, 12.298], [6.371, 1.012, 7.822], [2.591, 0.444, 9.534], [0.568, 9.525, 6.039], [3.625, 7.93, 15.553], [5.311, 5.108, 9.892], [9.829, 2.64, 13.463], [9.56, 9.828, 8.453], [6.604, 9.556, 10.5], [1.297, 8.131, 5.541], [8.436, 6.051, 10.429], [4.149, 0.347, 10.022], [8.597, 4.931, 5.841], [7.771, 8.0, 11.987], [7.634, 2.179, 9.85], [1.999, 1.585, 12.14], [0.085, 3.268, 6.453], [5.862, 6.342, 10.811], [5.167, 4.001, 13.499], [8.351, 9.051, 7.698], [9.152, 0.88, 8.283], [5.559, 10.349, 7.074], [3.452, 2.253, 12.507], [9.456, 1.488, 14.553], [2.138, 6.81, 7.717], [1.996, 9.411, 9.659], [9.324, 9.324, 9.953], [6.137, 2.071, 12.035], [8.724, 2.846, 12.27], [9.245, 4.48, 8.425], [2.243, 1.184, 8.108], [7.773, 6.522, 7.792], [7.298, 6.536, 11.541], [2.502, 8.058, 10.46], [9.147, 3.828, 6.917], [1.614, 5.299, 5.659], [4.869, 3.067, 12.216], [8.038, 7.598, 5.456], [1.598, 0.23, 5.706], [6.657, 4.666, 9.052], [1.607, 3.85, 6.463], [4.051, 5.562, 8.975], [10.165, 6.702, 6.821], [6.602, 9.758, 5.935], [7.643, 1.873, 11.453], [1.216, 6.734, 6.382], [1.783, 0.101, 12.736], [5.462, -0.274, 18.805], [5.129, 9.482, 9.918], [2.69, 1.112, 6.538], [9.658, 4.862, 15.721], [1.998, 6.468, 10.087], [8.367, 9.4, 11.301], [4.112, 8.284, 10.501], [0.854, 9.249, 12.717], [8.066, 5.465, 8.973], [4.724, 3.926, 10.843], [8.137, 0.413, 11.871], [8.619, 6.443, 6.42], [5.19, 9.317, 8.306], [2.451, 5.576, 8.73], [8.099, 9.102, 6.086], [6.337, 3.138, 22.592], [4.867, 6.639, 23.98], [3.571, 1.392, 24.355], [1.203, 8.658, 17.068], [6.014, 8.388, 24.405], [7.34, 5.555, 12.807], [7.696, 3.203, 18.932], [8.866, 3.14, 22.402], [10.611, 6.809, 18.735], [7.453, 4.888, 22.883], [2.202, 1.392, 22.88], [2.587, -0.277, 18.815], [7.802, 4.93, 20.818], [5.64, 5.512, 15.78], [2.204, 8.39, 22.878], [3.835, 6.597, 20.321], [0.765, 1.388, 24.406], [3.947, -0.312, 20.274], [10.234, 4.677, 19.822], [3.572, 8.393, 24.352], [3.57, 4.894, 24.354], [4.867, -0.362, 23.982], [9.091, 3.192, 20.356], [7.937, 9.592, 18.633], [3.65, 3.179, 20.196], [2.696, 6.961, 18.615], [5.163, 3.206, 18.694], [2.073, 3.143, 18.686], [1.446, 5.232, 18.287], [3.617, 6.64, 22.395], [7.701, 8.364, 20.766], [6.012, 4.888, 24.405], [10.528, -0.437, 18.901], [8.821, 4.891, 24.359], [7.666, 1.234, 20.647], [6.393, 1.536, 19.053], [1.087, 3.141, 22.593], [8.403, 5.747, 15.21], [1.088, 6.641, 22.592], [0.765, 8.39, 24.405], [10.118, 6.64, 23.985], [0.452, 5.463, 16.425], [4.914, 1.498, 20.497], [4.316, 6.558, 16.869], [7.656, 6.625, 18.862], [1.227, 8.464, 19.163], [4.866, 3.138, 23.983], [8.867, -0.36, 22.401], [2.544, 8.384, 20.774], [8.823, 1.392, 24.36], [8.868, 6.639, 22.401], [1.19, 1.265, 18.928], [2.476, 4.998, 20.53], [7.454, 1.39, 22.885], [5.024, 4.819, 20.714], [2.426, 1.442, 20.708], [10.242, 8.338, 20.654], [3.616, -0.36, 22.396], [6.339, -0.36, 22.593], [10.119, -0.361, 23.984], [1.088, -0.36, 22.589], [2.202, 4.892, 22.879], [6.426, 4.823, 19.3], [6.013, 1.389, 24.41], [7.455, 8.39, 22.882], [9.062, -0.478, 20.28], [6.341, 6.639, 22.592], [10.117, 3.139, 23.987], [8.822, 8.392, 24.358], [9.184, 6.602, 20.221], [3.614, 3.14, 22.398], [0.764, 4.89, 24.408], [2.176, 9.106, 15.62], [7.395, 3.148, 15.012], [2.836, 0.275, 15.683], [10.222, 1.572, 20.265], [9.06, 8.226, 16.356], [5.143, 6.278, 18.707], [0.903, 8.706, 14.248], [2.658, 3.008, 15.41], [3.021, 5.1, 16.997], [5.925, 8.098, 17.171], [7.37, 1.238, 17.105], [5.602, -0.224, 15.422], [10.374, 1.602, 17.256], [9.059, 3.851, 16.846], [8.826, 2.065, 16.332], [6.488, 8.398, 18.917], [6.741, 4.76, 14.492], [0.806, 2.495, 12.762], [0.088, 5.913, 12.273], [5.044, 8.33, 20.287]]}, "run_times": ["melt and quench of 2 cells with the learned potential PET-MAD, 64 runs (164 atoms): 2,657 to 6,683 s each on 4 vCPUs (AMD EPYC, Intel Xeon).", "r²SCAN relaxation, 128 runs (164 atoms): 102 to 1,099 s each on 16 vCPUs (AMD EPYC, Intel Xeon).", "HSE06 single point, 4 runs (164 atoms): 450 to 1,037 s each on 16 vCPUs (AMD EPYC, Intel Xeon)."]}